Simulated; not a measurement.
{"material": "amorphous SiO₂/largely crystalline HfO₂ with an oxide layer of 50% Ag and 50% Sr, at 10.9×10¹⁴ cations/cm²", "family": "thinner and thicker dipole layers between amorphous silica and largely crystalline hafnia", "design": {"dopant": "Ag", "codopant": "Sr", "share": 50, "cations": 12}, "added_cations_1e14_per_cm2": {"Ag": 5.44, "Sr": 5.44}, "method": "Learned potentials made this structure. NEP89 quenched the two films, and PET-MAD relaxed them, and then, with every mass set to 25 u, melted the middle of the stack at 5000 K, held it at 3200 K for 4.5 ps, cooled it to 1400 K in 9 ps and then to 100 K, and relaxed it. r²SCAN at 500 eV (PAW, Γ point, dipole correction) then relaxed it for up to 12 steps, towards 0.12 eV/Å. Atoms tagged 0 stayed where the potentials put them, and those tagged 2 moved as one body. The undoped stacks' and crystalline oxides' values were calculated beforehand in the DFT code, with the same PAW files. A threshold shift is the vacuum step of a blank, which is the same stack with a layer of HfO₂, less this stack's. The blank's layer has as many cations as this one. What HSE06 adds to the blank is taken from a blank with eight. No cell was tested for whether bonds still join the silica to the hafnia.", "check_against_measurements": "At this dose the method failed its check. With La, Al and Y, mean shifts from the blank were 0.37 V off, where predicting no shift gives 0.29, though the three came out in the measured order. From the stack with no layer, which wasn't the check's zero, they were 0.20 V off. The measured values were interpolated or scaled from other doses, and the other elements and quantities are unchecked at this one. No measured shift was compared for Ag. Measured with Sr alone, in other stacks: the most negative of five caps of unknown dose (Kirsch et al., Applied Physics Letters, 2008), whose shifts were 0.25 to 0.6 V in size (Sivasubramani et al., VLSI Symposium 2007).", "limits": "There is no silicon channel, gate metal or fixed charge, and the layer was put at the interface by hand. The potentials have no explicit long-range electrostatics. PET-MAD's energies favour large dipoles more than r²SCAN's do, so it probably exaggerates differences between layers. The slab's free faces can set its gap. The melt's height is fixed by an assumed volume for each oxide, which the added thickness mostly repeats.", "note": "This is one small glass. Its step scatters from glass to glass by 0.6 to 1.2 V, depending on the layer, so only the mean of many is a prediction. A state's shares are as the DFT code divides it among the atoms, and another division would give other shares.", "zero_of_the_shifts": "The blank only adds HfO₂ to HfO₂, which should shift nothing, yet its vacuum step lies 0.41 ± 0.05 V from that of the stack with no layer, for an unknown cause. So the zero of these shifts is unsure by about that much, and those from the blank were mostly more negative than the measured ones.", "threshold_shift_of_all_cells_V": {"mean": -1.502, "standard_error": 0.084, "cells": 121, "mean_from_the_stack_with_no_layer": -1.075}, "r2SCAN": {"vacuum_step_hafnia_less_silica_eV": 0.016, "slab_gap_eV": 1.849, "highest_filled_state_shares": {"O": 0.48, "Si": 0.01, "Hf": 0.01, "Ag": 0.48, "Sr": 0.02}, "lowest_empty_state_shares": {"O": 0.43, "Si": 0.05, "Hf": 0.01, "Ag": 0.45, "Sr": 0.06}, "threshold_shift_V": -1.566, "largest_force_left_eV_per_angstrom": 0.07, "dopants": {"Ag": {"effective_coordination_number": 2.85, "oxygen_bond_angstrom": 2.245, "share_of_its_oxygens_on_Si": 0.73, "share_of_its_oxygens_on_Hf": 0.33}, "Sr": {"effective_coordination_number": 4.81, "oxygen_bond_angstrom": 2.502, "share_of_its_oxygens_on_Si": 0.58, "share_of_its_oxygens_on_Hf": 0.54}}, "Si_O_Si_bridges": 40, "oxygens_on_one_Si": 16, "O_O_bonds": 0}, "structure_from_the_learned_potentials": {"cell_angstrom": [10.5, 10.5, 30.0], "elements": "O Si O Si O O O Si O O Si Si O O Si Si O Si O Si O O O O O O Si O O Si Si O Si O O O O O O O O O Si O Si Si Si Si O O O O O O O O Si Si O O O O Si Si O O Si O O O O Si O O Hf O Hf O O O O O O O Hf Hf O Hf O O O O O O O O O O O Hf O Hf O O O Hf Hf O Hf O Hf O O O O Hf O O O O O Hf Hf Hf O Hf O Hf O O O O O Hf Hf O Hf Hf Hf O Hf O Hf O Ag O Ag O Sr O Ag Sr Ag O Ag O Sr O Ag Sr Sr O Sr O O", "tags": "100110101110011100010110001110011100100000011001011110001000101100111110121121111111111222122111222222212111222122212121222111112221211222211122111111111111111111111", "positions_angstrom": [[3.018, 1.799, 12.226], [8.084, 5.656, 6.71], [2.458, 1.23, 7.906], [5.164, 5.934, 17.277], [4.21, 6.211, 10.04], [4.621, 7.228, 5.615], [2.527, 3.077, 9.94], [8.967, 0.831, 7.294], [3.968, 9.948, 15.678], [5.665, 8.488, 10.691], [9.544, 3.242, 11.606], [7.81, 8.662, 6.911], [7.625, 8.585, 8.544], [8.892, 6.678, 13.226], [3.278, 6.43, 11.423], [6.652, 9.291, 9.68], [8.011, 5.58, 8.338], [2.859, 3.557, 5.877], [8.404, 7.239, 6.383], [5.372, 8.469, 12.293], [5.014, 1.647, 7.352], [5.577, 1.441, 14.73], [8.984, 3.594, 13.06], [6.356, 9.006, 6.279], [0.539, 3.223, 8.074], [4.599, 8.04, 8.078], [1.925, 2.138, 11.136], [9.283, 4.369, 10.408], [5.14, 9.804, 13.202], [5.016, 5.669, 6.029], [3.93, 6.607, 8.504], [8.465, 0.112, 13.144], [1.254, 7.389, 9.363], [3.309, 5.073, 12.198], [9.648, 1.973, 6.345], [4.716, 5.544, 7.607], [1.338, 0.875, 10.311], [10.43, 6.488, 9.062], [6.643, 5.344, 5.945], [5.637, 10.237, 8.868], [2.336, 6.854, 8.262], [2.965, 3.714, 7.488], [6.07, 1.26, 8.499], [8.078, 6.618, 10.699], [5.369, 10.323, 14.827], [10.417, 3.417, 6.556], [4.815, 8.59, 6.549], [8.689, 0.282, 11.597], [9.85, 0.458, 8.588], [9.928, 9.87, 11.038], [8.922, 1.837, 11.095], [7.455, 10.254, 10.68], [1.888, 7.074, 10.836], [3.967, 4.629, 5.282], [7.546, 1.38, 7.852], [0.984, 8.976, 9.154], [2.586, 10.066, 16.59], [3.644, 0.997, 6.764], [3.87, 9.921, 6.334], [9.304, 4.615, 6.325], [3.036, 10.207, 18.185], [1.226, 3.705, 5.573], [9.041, 5.81, 9.651], [7.613, 6.438, 12.329], [8.76, 9.914, 6.506], [3.258, 1.998, 5.517], [0.276, 10.305, 9.737], [1.74, 0.836, 16.051], [5.933, 2.226, 9.768], [6.682, 7.738, 12.906], [4.948, 4.322, 17.572], [2.073, 2.758, 8.44], [1.865, 5.229, 20.672], [3.395, 8.999, 22.896], [8.609, 3.32, 19.161], [8.655, 7.391, 21.051], [1.643, 7.885, 23.182], [1.667, 7.779, 21.008], [2.395, 5.108, 15.144], [10.328, 7.572, 18.988], [7.373, 10.243, 18.898], [1.529, 4.588, 17.723], [5.194, 2.326, 21.102], [1.803, 10.369, 20.533], [3.459, 1.066, 20.566], [3.486, 6.578, 20.452], [5.091, 7.734, 21.073], [10.394, 10.472, 24.285], [8.642, 4.07, 24.711], [5.141, 4.069, 24.718], [2.549, 7.134, 18.721], [8.645, 1.264, 24.66], [1.645, 9.324, 24.708], [5.117, 6.637, 18.778], [9.968, 4.775, 19.692], [3.362, 2.704, 19.281], [10.393, 9.0, 22.895], [8.642, 9.322, 24.711], [5.143, 6.512, 24.661], [3.395, 5.219, 24.287], [10.39, 1.222, 22.7], [3.395, 10.469, 24.287], [1.64, 6.513, 24.654], [8.683, 2.286, 20.959], [1.639, 1.265, 24.657], [10.457, 0.941, 20.584], [0.085, 6.418, 20.627], [0.019, 2.305, 18.972], [6.893, 10.47, 24.287], [3.396, 3.75, 22.896], [8.642, 2.634, 23.185], [8.717, 10.251, 21.059], [6.889, 3.75, 22.897], [3.395, 1.223, 22.705], [5.144, 9.32, 24.714], [1.508, 3.682, 19.486], [6.888, 6.473, 22.705], [3.978, 6.655, 16.426], [6.891, 9.001, 22.895], [1.536, 2.346, 21.106], [10.393, 6.472, 22.7], [8.642, 7.885, 23.184], [6.892, 5.218, 24.289], [1.553, 8.906, 19.016], [4.878, 5.1, 20.739], [8.749, 8.954, 19.531], [7.409, 7.593, 18.86], [1.89, 6.294, 16.65], [1.646, 4.071, 24.71], [3.394, 6.473, 22.703], [5.147, 1.263, 24.663], [6.771, 2.284, 19.051], [8.644, 6.511, 24.655], [5.274, 3.635, 19.458], [6.639, 6.538, 20.414], [10.394, 3.748, 22.895], [5.143, 7.882, 23.186], [1.645, 2.634, 23.183], [10.394, 5.219, 24.284], [7.203, 4.788, 19.55], [6.86, 0.844, 20.532], [5.043, 10.442, 20.236], [5.142, 2.632, 23.187], [6.892, 1.224, 22.703], [7.291, 2.343, 13.722], [10.348, 10.101, 18.966], [5.248, 1.431, 11.763], [4.037, 7.533, 12.405], [0.418, 2.836, 16.391], [6.474, 6.088, 16.357], [2.455, 1.356, 14.159], [6.014, 4.492, 10.16], [6.679, 2.769, 16.378], [8.684, 3.508, 17.184], [9.83, 5.091, 14.47], [0.676, 3.012, 11.768], [5.483, 9.087, 17.948], [10.5, 6.486, 15.98], [1.643, 4.09, 13.514], [8.541, 8.686, 14.507], [8.637, 6.022, 17.381], [6.572, 5.217, 12.374], [4.689, 5.524, 14.255], [6.516, 9.507, 15.575], [1.7, 8.691, 16.756]]}, "structure_after_r2SCAN": {"cell_angstrom": [10.5, 10.5, 30.0], "elements": "O Si O Si O O O Si O O Si Si O O Si Si O Si O Si O O O O O O Si O O Si Si O Si O O O O O O O O O Si O Si Si Si Si O O O O O O O O Si Si O O O O Si Si O O Si O O O O Si O O Hf O Hf O O O O O O O Hf Hf O Hf O O O O O O O O O O O Hf O Hf O O O Hf Hf O Hf O Hf O O O O Hf O O O O O Hf Hf Hf O Hf O Hf O O O O O Hf Hf O Hf Hf Hf O Hf O Hf O Ag O Ag O Sr O Ag Sr Ag O Ag O Sr O Ag Sr Sr O Sr O O", "tags": "100110101110011100010110001110011100100000011001011110001000101100111110121121111111111222122111222222212111222122212121222111112221211222211122111111111111111111111", "positions_angstrom": [[3.064, 1.74, 12.163], [8.084, 5.656, 6.71], [2.458, 1.23, 7.906], [5.279, 5.746, 17.124], [4.228, 6.215, 10.024], [4.621, 7.228, 5.615], [2.542, 3.066, 9.93], [8.967, 0.831, 7.294], [4.059, 9.843, 15.59], [5.682, 8.442, 10.655], [9.562, 3.213, 11.57], [7.81, 8.662, 6.911], [7.625, 8.585, 8.544], [8.982, 6.682, 13.143], [3.292, 6.38, 11.403], [6.654, 9.29, 9.679], [8.011, 5.58, 8.338], [2.859, 3.557, 5.877], [8.404, 7.239, 6.383], [5.401, 8.396, 12.254], [5.014, 1.647, 7.352], [5.57, 1.37, 14.584], [9.016, 3.555, 13.027], [6.356, 9.006, 6.279], [0.539, 3.223, 8.074], [4.599, 8.04, 8.078], [1.95, 2.101, 11.105], [9.307, 4.353, 10.386], [5.16, 9.742, 13.124], [5.016, 5.669, 6.029], [3.93, 6.607, 8.504], [8.533, 0.125, 13.151], [1.256, 7.385, 9.367], [3.387, 4.984, 12.098], [9.648, 1.973, 6.345], [4.716, 5.544, 7.607], [1.357, 0.85, 10.279], [10.43, 6.488, 9.062], [6.643, 5.344, 5.945], [5.637, 10.237, 8.868], [2.336, 6.854, 8.262], [2.965, 3.714, 7.488], [6.07, 1.26, 8.499], [8.09, 6.614, 10.667], [5.428, 10.253, 14.728], [10.417, 3.417, 6.556], [4.815, 8.59, 6.549], [8.699, 0.275, 11.593], [9.85, 0.458, 8.588], [9.926, 9.855, 11.027], [8.926, 1.815, 11.051], [7.446, 10.24, 10.703], [1.897, 7.039, 10.834], [3.967, 4.629, 5.282], [7.546, 1.38, 7.852], [0.984, 8.976, 9.154], [2.684, 9.92, 16.506], [3.644, 0.997, 6.764], [3.87, 9.921, 6.334], [9.304, 4.615, 6.325], [3.135, 10.065, 18.092], [1.226, 3.705, 5.573], [9.05, 5.794, 9.642], [7.676, 6.422, 12.3], [8.76, 9.914, 6.506], [3.258, 1.998, 5.517], [0.272, 10.297, 9.731], [1.796, 0.65, 15.95], [5.926, 2.218, 9.769], [6.725, 7.698, 12.863], [5.053, 4.131, 17.387], [2.073, 2.758, 8.44], [1.989, 4.99, 20.435], [3.513, 8.746, 22.7], [8.714, 3.092, 18.987], [8.773, 7.144, 20.862], [1.761, 7.632, 22.986], [1.786, 7.537, 20.824], [2.494, 5.125, 14.928], [10.455, 7.346, 18.825], [7.503, 10.023, 18.711], [1.605, 4.387, 17.497], [5.302, 2.087, 20.896], [1.9, 10.138, 20.398], [3.561, 0.836, 20.351], [3.615, 6.333, 20.28], [5.216, 7.497, 20.889], [10.512, 10.218, 24.088], [8.76, 3.816, 24.515], [5.259, 3.816, 24.522], [2.664, 6.92, 18.556], [8.763, 1.01, 24.464], [1.764, 9.07, 24.512], [5.237, 6.416, 18.628], [10.077, 4.536, 19.512], [3.477, 2.492, 19.072], [10.511, 8.746, 22.699], [8.76, 9.068, 24.514], [5.261, 6.259, 24.465], [3.513, 4.966, 24.091], [10.508, 0.969, 22.504], [3.513, 10.215, 24.091], [1.758, 6.26, 24.457], [8.791, 2.047, 20.765], [1.757, 1.012, 24.461], [10.565, 0.72, 20.397], [0.212, 6.166, 20.44], [0.117, 2.074, 18.763], [7.012, 10.216, 24.091], [3.514, 3.496, 22.7], [8.76, 2.38, 22.989], [8.822, 10.012, 20.892], [7.007, 3.497, 22.701], [3.513, 0.969, 22.509], [5.262, 9.067, 24.518], [1.62, 3.449, 19.252], [7.006, 6.22, 22.509], [4.094, 6.499, 16.305], [7.009, 8.748, 22.699], [1.648, 2.123, 20.892], [10.511, 6.218, 22.504], [8.76, 7.631, 22.988], [7.01, 4.965, 24.093], [1.66, 8.687, 18.896], [5.004, 4.86, 20.558], [8.864, 8.725, 19.37], [7.521, 7.376, 18.683], [1.985, 6.171, 16.523], [1.764, 3.818, 24.514], [3.513, 6.219, 22.507], [5.265, 1.01, 24.467], [6.879, 2.056, 18.856], [8.763, 6.257, 24.458], [5.386, 3.408, 19.272], [6.763, 6.303, 20.246], [10.512, 3.494, 22.699], [5.261, 7.629, 22.99], [1.763, 2.38, 22.987], [10.512, 4.966, 24.088], [7.316, 4.559, 19.369], [6.966, 0.61, 20.344], [5.154, 10.208, 20.054], [5.26, 2.379, 22.991], [7.01, 0.971, 22.507], [7.326, 2.312, 13.652], [10.459, 9.874, 18.795], [5.333, 1.424, 11.803], [4.066, 7.466, 12.378], [0.416, 2.62, 16.2], [6.581, 5.922, 16.195], [2.528, 1.225, 14.086], [6.009, 4.479, 10.191], [6.738, 2.534, 16.287], [8.756, 3.306, 17.012], [9.93, 5.052, 14.38], [0.691, 2.957, 11.725], [5.583, 8.872, 17.811], [10.585, 6.448, 15.888], [1.728, 3.959, 13.441], [8.652, 8.637, 14.495], [8.743, 5.808, 17.234], [6.663, 5.18, 12.355], [4.8, 5.408, 14.166], [6.604, 9.471, 15.461], [1.845, 8.523, 16.646]]}, "run_times": ["melt and quench of 2 cells with the learned potential PET-MAD, 64 runs (165 atoms): 2,866 to 7,043 s each on 4 vCPUs (AMD EPYC, Intel Xeon).", "r²SCAN relaxation, 124 runs (165 atoms): 115 to 1,288 s each on 16 vCPUs (AMD EPYC, Intel Xeon).", "HSE06 single point, 4 runs (165 atoms): 513 to 999 s each on 16 vCPUs (AMD EPYC, Intel Xeon)."]}